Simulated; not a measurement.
{"formula": "CoNi2B", "space_group": "Cmcm", "property": "orbital make-up of the electronic states", "method": {"name": "r²SCAN, with Löwdin's projections of the states", "program": "our DFT code", "known_error": "In our tests on 61 crystals, our DFT code and VASP agreed within 0.05 eV on a centre and 1 point on a share nine times in ten, but another choice of orbitals often changes a share by 10 to 60% of itself, and typically moves a centre by 0.1 eV, or by 0.3 for an early metal's d and 0.7 for a metal's p."}, "notes": ["Our DFT code projects the states on free atoms' orbitals, made orthogonal by Löwdin's method, and our own script averages over energy, so counts and shares are approximate.", "A shell's centre is the mean energy of the middle 80% of its filled states, over all its element's atoms, and its marks are the means around their 10% and 90% points. Its count includes its share of the bonds, so a formally empty shell has one too.", "Energies are from the Fermi level, and states are counted down to −12 eV, or −17 for B 2p. A shell may have gaps between its marks, so its centre is a mean and needn't be a level. Weight in a distant band can pull a mark far out, and the centre too.", "Densities of states are of both spins, and are converged to about 5%, except beside narrow peaks and in dips. Those at the Fermi level are averaged over about 0.1 eV, so beside a steep edge they take in its tail.", "The rest of the states lies in shells that aren't named, such as most elements' outer s, or in no orbital, as between the atoms. Most metals' empty p shells aren't projected on, so their neighbours' counts and shares take in part of that weight.", "The remaining notes are on the crystal's structure and ground state.", "r²SCAN puts the magnetic metals Cr, Fe and Co too low in energy beside many of their compounds, so one that has been made can seem unstable, most of all where that element is among its competing phases.", "r²SCAN can give a metal moments that are too large, or that the real one lacks, and can choose the wrong order."], "values": {"filled_shells": {"Co 3d": {"electrons_per_atom": 7.7, "centre_eV": -2.76, "lower_mark_eV": -5.0, "upper_mark_eV": -0.7}, "Ni 3d": {"electrons_per_atom": 8.8, "centre_eV": -2.4, "lower_mark_eV": -4.7, "upper_mark_eV": -0.8}, "B 2p": {"electrons_per_atom": 2.8, "centre_eV": -5.0, "lower_mark_eV": -7.4, "upper_mark_eV": -2.0}}, "states_at_the_fermi_level_per_eV_per_atom": 0.68, "mean_states_per_eV_per_atom_in_ranges_from_the_fermi_level": {"−1.5 to 0 eV": 1.26, "−0.3 to 0 eV": 0.68, "0 to 0.3 eV": 0.66, "0 to 1.5 eV": 0.56}, "shares_at_the_fermi_level_percent": {"Ni 3d": 47, "Co 3d": 37, "B 2p": 7, "the rest": 8}, "states_at_the_fermi_level_per_eV_per_atom_of_its_element": {"Co 3d": 1.02, "Ni 3d": 0.64, "B 2p": 0.19}}, "structure": {"cell": {"a": 2.788, "b": 8.111, "c": 6.545}, "sites": [["Co", "4c", 0, 0.0726, 0.25], ["Ni", "8f", 0, 0.3608, 0.0638], ["B", "4c", 0, 0.7616, 0.25]], "relaxed_in": "r²SCAN", "starting_structure": "a calculated one from the Alexandria database"}, "ground_state": {"method": "r²SCAN", "program": "our DFT code", "energy_above_hull_meV_per_atom": 71, "magnetic_order": "ferromagnetic"}, "notes_on_the_results": {"notes": ["Within 1.5 eV of the Fermi level the density of states, per eV and atom and averaged over about 0.1 eV, is highest (1.92) at −1.05 eV. Within 1.5 eV of the Fermi level it is lowest (0.30) at the upper end of that range."]}, "run_times": {"this_property": ["Our DFT code, r²SCAN single point with density of states (8 atoms, 1,014 k-points, 6,250-point k-mesh for the density of states, spin-polarised): 99 s on 16 vCPUs (Intel Xeon)."]}}